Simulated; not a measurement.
{"formula": "BeSe", "space_group": "F-43m", "property": "relaxed structure and ground state", "method": {"name": "revPBE+D3", "program": "dft", "in_general": "The crystal is relaxed with density functional theory in a plane-wave PAW code, using revPBE+D3, with spin. That is revPBE, a GGA functional, with the D3(BJ) correction for dispersion forces. DFT starts from a learned potential's guess (PET-MAD or PET-OMat) where that lies near the starting structure, and from the starting structure too where the guess goes far. A few collinear magnetic orders are tried wherever a moment survives, and the relaxation keeps the starting symmetry unless such an order lowers it. All this is at 0 K, for perfectly ordered crystals, without zero-point energy, spin–orbit coupling or a Hubbard U."}, "values": {"volume_Å3_per_atom": 16.32, "density_g_per_cm3": 4.48, "formation_energy_eV_per_atom": -0.722, "band_gap_eV": 2.61, "least_direct_gap_eV": 4.78, "magnetic_order": "none"}, "structure": {"cell": {"a": 5.073}, "sites": [["Be", "4a", 0, 0, 0], ["Se", "4c", 0.25, 0.25, 0.25]], "relaxed_in": "revPBE+D3", "starting_structure": "a calculated one from the Materials Project", "before_relaxation": {"space_group": "F-43m", "cell": {"a": 5.168}, "sites": [["Be", "4a", 0, 0, 0], ["Se", "4c", 0.25, 0.25, 0.25]]}}, "notes_on_the_results": {"notes": ["Relaxed BeSe: space group F-43m, 2 atoms in the primitive cell, 16.32 Å³ per atom, 4.48 g/cm³", "Neighbours: Be has 4 Se at 2.20 Å [BeSe₄ tetrahedron]. Se has 4 Be at 2.20 Å. The shortest Be–Be distance is 3.59 Å.", "Formation energy: −0.722 eV per atom, from hcp Be (space group P6_3/mmc) and trigonal Se (space group P3_121).", "Magnetism: no moments survive from a start with parallel spins.", "Band gap (revPBE+D3): 2.61 eV, indirect, from Γ to X. The least direct gap is 4.78 eV, at Γ."]}, "run_times": {"this_calculation": ["revPBE+D3 single point, 2 runs (2 atoms): 1 s (7×7×7 k-mesh, spin-polarised) and 2 s (11×11×11 k-mesh) on 4 vCPUs.", "revPBE+D3 relaxation (2 atoms, 7×7×7 k-mesh, 5 steps): 2 s on 4 vCPUs (AMD EPYC).", "revPBE+D3 single point with band energies, 3 runs (2 atoms, 7×7×7 k-mesh): from 1 s (bands at 73 k-points) to 1 s (bands at 11 k-points) on 4 vCPUs (AMD EPYC), summing to 3 s.", "s-dftd3, D3 dispersion energies at several volumes (2 atoms): 1 s on 4 vCPUs (AMD EPYC).", "Together these used 36 vCPU-seconds."]}}